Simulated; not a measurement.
{"step": "CCC(CH3)CO* → CCC(CH2)CO* + H*", "face": "Ru(10-15)", "about": "Part of a network of reactions for the thermal atomic layer deposition of Ru on itself. The slab was cut from the crystal at rev-vdW-DF2's lattice (a = 2.711, c = 4.276 Å), and is 7.2 Å thick, with its lowest 50% of atoms held. It has narrow (0001) terraces, between steps of both close-packed sorts. In rev-vdW-DF2's tests of this slab with Cl, CO and an adatom, a finer k-mesh than the energies' moved an energy of adsorption by up to 0.01 eV (0.6%), a wider cell (where the site was the same) by 0.01 eV (0.6%), and more held layers by 0.13 eV (7.0%), where the percentages are of those energies' mean size.", "method": "Plane-wave PAW DFT in our DFT code. rev-vdW-DF2 made the structures and vibrations, from starts that learned potentials proposed, and r²SCAN+rVV10, optB88-vdW and RPBE are single points on those structures. optB88-vdW is close kin to rev-vdW-DF2, so their agreement shows little, and RPBE has no dispersion, so it binds large fragments too weakly. A star marks what is adsorbed. Each fragment is alone in its cell on a clean face, where a film that grows is crowded and rough. Energies are electronic, with no zero-point energy unless they say so. The slab is Ru80, with its lowest 40 atoms held, in a cell of 1.35 nm² by 25 Å, with a dipole correction. Its k-mesh is 2×2 shifted for structures and 3×3 for energies, which are extrapolated from a Gaussian smearing of 0.2 eV. Each energy had a search for lower electronic states. rev-vdW-DF2's also tested for a magnet, and the other methods have spin only where it found one. Wavenumbers are with the slab held still, so by the reduced mass the stretch of a bond to one of its atoms is too low, by up to about half where that atom is much the lighter. Reactants and products are each at their lowest found, and apart, from runs that aren't among those timed here. Atoms count as bonded within 1.22 times the sum of their covalent radii plus 0.1 Å, and hollows of different stacking aren't told apart.", "search": "The learned potential PET-MAD began 18 scans and 40 guesses with the bonds half made, and refined the lowest, which it also tried at 24 other places. Another learned potential climbed from 32 copies of the lowest tops. DFT tried 1 of the lowest paths, and a lower one may exist. Moves between sites and conformers are taken to be faster than the step. One calculator jumped between all these structures, which is the likely cause of any warning on its trajectory's energy.", "known_errors": ["Against 15 barriers of small molecules on Ru, Rh, Ir and NiAl, derived from measurements (three are those of functionals that match molecular beams, one of them RPBE), the mean absolute error was 0.41 eV (46% of the mean size) in rev-vdW-DF2, 0.50 (55%) in r²SCAN+rVV10, 0.35 (39%) in optB88-vdW and 0.16 (18%) in RPBE. On average rev-vdW-DF2 put the 7 from the gas 0.56 eV (77%) too low, the 5 splittings on the surface 0.29 eV (31%) too low and the 3 recombinations 0.28 eV (22%) too high. In rev-vdW-DF2, 29 differences between them of over 0.2 eV (0.87 on average) were 58% off, and 86% had the right sign. So rev-vdW-DF2 missed our pass mark (0.2 eV and 25%, with differences under 50% off and 85% right in sign). RPBE met it. Trends between faces are barely tested. No measured case had a halogen, a precursor or a large ligand, or was on Mo or a silicide.", "A random 162 steps were searched again on PET-MAD alone, about three times as hard and from another seed. In rev-vdW-DF2 its top was over 0.1 eV lower (about 14% of a typical barrier) in 24, and that much higher in 11. Only 10 of the lower ones were converged saddles that lead to the products, and those were at most 0.5 eV lower.", "As a test of the program alone, VASP made r²SCAN+rVV10 single points on the same structures for 1099 steps of smaller fragments without spin. Its barriers differed from our DFT code's by a mean 0.004 eV (0.6% of their mean size), and by at most 0.03."], "outcome": "The top is a saddle that was converged on DFT's forces, with a negative curvature along its mode. DFT relaxations from its two sides gave the structures before and after it. Those could stop at 0.05 eV/Å, so either may be a shelf and no true minimum.", "top_above_the_reactants_eV": {"rev-vdW-DF2": 0.86, "r²SCAN+rVV10": 0.88, "optB88-vdW": 0.94, "RPBE": 1.09, "range": "0.23 eV, 24% of their mean size (0.08 eV without RPBE)"}, "reaction_energy_eV": {"rev-vdW-DF2": -0.03, "r²SCAN+rVV10": -0.09, "optB88-vdW": 0.03, "RPBE": 0.23, "range": "0.32 eV, of values near zero (0.12 eV without RPBE)", "signs": "differ, but only by RPBE's"}, "rates": {"about": "By transition-state theory, at kT/h over the highest in free energy of the top and the two sides, with no tunnelling, diffusion or count of equivalent paths. Where two fragments meet, a constant is per site, and is to be multiplied by both coverages. The adsorbate's atoms vibrate harmonically on a rigid slab, with imaginary modes and those under 50 cm⁻¹ raised to that, which understates the entropy of what is loosely bound.", "°C": [200, 300, 400], "forward": {"rev-vdW-DF2_zero_point_change_to_the_top_eV": -0.17, "rev-vdW-DF2_prefactor_over_the_top_at_300_°C_per_s": "2.9e+12", "log10_rate_constant_per_s": {"rev-vdW-DF2": [5.1, 6.4, 7.3], "r²SCAN+rVV10": [4.8, 6.2, 7.2], "optB88-vdW": [4.1, 5.6, 6.7], "RPBE": [2.6, 4.3, 5.6], "range": [2.5, 2.1, 1.7], "range_without_RPBE": [1.0, 0.8, 0.6]}}, "backward": {"rev-vdW-DF2_zero_point_change_to_the_top_eV": -0.03, "rev-vdW-DF2_prefactor_over_the_top_at_300_°C_per_s": "1.7e+13", "log10_rate_constant_per_s": {"rev-vdW-DF2": [4.0, 5.7, 6.8], "r²SCAN+rVV10": [3.1, 4.9, 6.2], "optB88-vdW": [3.7, 5.4, 6.6], "RPBE": [4.3, 5.9, 7.0], "range": [1.2, 1.0, 0.8], "range_without_RPBE": [0.9, 0.8, 0.6]}}}, "in_rev-vdW-DF2": {"apart": {"CCC(CH3)CO*": "C to 4 Ru; C to 2 Ru; C to 1 Ru; C to 3 Ru; O to 1 Ru", "CCC(CH2)CO*": "C to 4 Ru; C to 2 Ru (×2); C to 1 Ru (×2); O to 1 Ru", "H*": "H to 2 Ru"}, "along_the_path": {"before": {"eV_against_the_top_on_the_structures_mesh": -0.33, "parting_C4–H5_Å": 1.1, "bonded": "C to 4 Ru; C to 2 Ru (×2); O to 1 Ru"}, "top": {"eV_against_the_top_on_the_structures_mesh": 0.0, "parting_C4–H5_Å": 1.49, "bonded": "C to 4 Ru; C to 2 Ru (×2); C to 1 Ru (×2); H to 1 Ru; O to 1 Ru"}, "after": {"eV_against_the_top_on_the_structures_mesh": -0.38, "parting_C4–H5_Å": 2.29, "bonded": "C to 4 Ru; C to 2 Ru (×2); C to 1 Ru; H to 3 Ru; O to 1 Ru"}}, "at_the_top": {"bonds_to_the_slab_Å": {"C1–Ru(s)": [2.06, 2.11, 2.26, 2.29], "C2–Ru(s)": [2.08, 2.2], "C3–Ru(s)": [2.49], "C4–Ru(s)": [2.33], "H5–Ru(s)": [1.73], "C8–Ru(s)": [2.04, 2.41], "O9–Ru(s)": [2.09]}, "own_bonds_Å": {"C1–C2": 1.42, "C2–C3": 1.45, "C3–C4": 1.45, "C4–H6": 1.09, "C4–H7": 1.1, "C3–C8": 1.49, "C8–O9": 1.29}, "bader_charge_e": -1.38, "bader_charges_e": {"C1": -0.52, "C2": -0.24, "C3": -0.07, "C4": -0.1, "H5": -0.04, "H6": 0.06, "H7": 0.08, "C8": 0.52, "O9": -1.05}, "work_function_eV": {"clean": 4.87, "with_it": 4.78}, "d_band_centre_of_the_bonded_atoms_when_clean_eV": -1.44, "largest_move_of_a_slab_atom_Å": 0.16, "wavenumbers_cm-1": "854i 123 165 185 256 260 285 317 349 379 411 495 549 633 677 843 856 999 1081 1175 1195 1296 1300 1394 1608 2993 3071", "structure_Å": "C1 0.00 0.00 0.10; C2 -1.11 -0.81 0.47; C3 -0.86 -2.15 0.99; C4 -1.86 -2.97 1.63; H5 -2.79 -3.89 0.92; H6 -2.63 -2.41 2.18; H7 -1.44 -3.81 2.19; C8 0.59 -2.51 1.00; O9 1.01 -3.56 1.61; Ru(s) -0.69 1.19 -1.50; Ru(s) -0.42 -1.55 -1.48; Ru(s) 1.52 1.37 -0.11; Ru(s) 1.85 -1.34 -0.09; Ru(s) -2.81 -0.45 -0.66; Ru(s) -2.46 -3.17 -0.61; Ru(s) 2.15 -4.00 -0.09"}}, "run_times": ["a search for a fragment's poses with the learned potential PET-MAD (89 atoms): 1,253 s on 16 vCPUs (Intel Xeon).", "a search for a step's saddles with the learned potential PET-MAD (89 atoms): 440 s on 16 vCPUs (AMD EPYC).", "rev-vdW-DF2 search for a saddle and its ends in our DFT code, with the learned potential PET-MAD choosing the steps (89 atoms): 1,032 s on 16 vCPUs (Intel Xeon).", "rev-vdW-DF2 relaxation of a slab in our DFT code (80 atoms): 45 s on 16 vCPUs (AMD EPYC).", "rev-vdW-DF2 single point on a slab in our DFT code, with a search for lower electronic states, 3 runs (80 to 89 atoms): 31 to 690 s each on 16 vCPUs (AMD EPYC, Intel Xeon).", "r²SCAN+rVV10 single point on a slab in our DFT code, with a search for lower electronic states, 2 runs (80 to 89 atoms): 170 to 373 s each on 16 vCPUs (AMD EPYC, Intel Xeon).", "optB88-vdW single point on a slab in our DFT code, with a search for lower electronic states, 2 runs (80 to 89 atoms): 45 to 170 s each on 16 vCPUs (AMD EPYC, Intel Xeon).", "RPBE single point on a slab in our DFT code, with a search for lower electronic states, 2 runs (80 to 89 atoms): 39 to 66 s each on 16 vCPUs (AMD EPYC).", "searches for saddles and their ends with a learned potential, and not DFT (89 atoms): 22 s on one shared H100.", "rev-vdW-DF2 force constants of an adsorbate by finite differences in our DFT code, 2 runs (89 atoms): 764 to 1,918 s each on 16 vCPUs (AMD EPYC, Intel Xeon)."]}